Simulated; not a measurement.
{"formula": "VO2F", "space_group": "P1", "property": "effective masses", "method": {"name": "r²SCAN without spin–orbit coupling or phonons, as the bare bands' conductivity masses, averaged over each edge's carriers at 300 K", "program": "The DFT code and BoltzTraP2 26.3.1"}, "notes": ["A carrier's mass is the harmonic mean over directions.", "The distance to the next band is the least at one k-point, among the states within 0.1 eV of the edge.", "Values are capped at 50 mₑ. A heavier mass is only rough, and the interpolation's noise can make it far too light.", "Coordinates of k are in the reciprocal axes of the conventional cell.", "The remaining notes are on the crystal's structure and ground state.", "The gap in r²SCAN is typically 20 to 30% too narrow, by our tests."], "caution": "Some of these results are doubtful; see the notes after them.", "structure": {"cell": {"a": 5.109, "b": 5.138, "c": 12.784, "alpha": 89.08, "beta": 90.17, "gamma": 60.06}, "sites": [["V", "1a", 0, 0, 0], ["V", "1a", 0.0139, 0.9757, 0.4928], ["V", "1a", 0.2408, 0.3665, 0.3301], ["V", "1a", 0.3263, 0.3626, 0.8288], ["V", "1a", 0.59, 0.7392, 0.1668], ["V", "1a", 0.6797, 0.6511, 0.6609], ["O", "1a", 0.0489, 0.2626, 0.4126], ["O", "1a", 0.1884, 0.0879, 0.9203], ["O", "1a", 0.2013, 0.6835, 0.4144], ["O", "1a", 0.2669, 0.9242, 0.5811], ["O", "1a", 0.2635, 0.7658, 0.0876], ["O", "1a", 0.3691, 0.5838, 0.7471], ["O", "1a", 0.3927, 0.0049, 0.2524], ["O", "1a", 0.6103, 0.2472, 0.9108], ["O", "1a", 0.6917, 0.908, 0.0812], ["O", "1a", 0.8501, 0.7728, 0.5813], ["O", "1a", 0.9393, 0.44, 0.7474], ["O", "1a", 0.9685, 0.5691, 0.2439], ["F", "1a", 0.0308, 0.6708, 0.915], ["F", "1a", 0.5148, 0.011, 0.747], ["F", "1a", 0.5393, 0.4267, 0.2514], ["F", "1a", 0.6214, 0.1109, 0.4163], ["F", "1a", 0.6938, 0.353, 0.5798], ["F", "1a", 0.8473, 0.3331, 0.0808]], "relaxed_in": "r²SCAN", "starting_structure": "a calculated one from the Materials Project"}, "values": {"electron_mass_mₑ": 3.6, "electron_masses_by_direction_mₑ": {"at 3° from b": 1.4, "at 5° from the normal to the bc plane": 12, "at 4° from the normal to the ab plane": 35}, "electron_density_of_states_mass_mₑ": 9.8, "effective_density_of_conduction_states_at_300_K_per_cm3": 7.7e+20, "conduction_bottom_at": "zone-boundary point k = (0.5, 0, 0)", "distance_to_the_next_conduction_band_eV": 0.05, "hole_mass_mₑ": 5.5, "hole_masses_by_direction_mₑ": {"along a": 2.0, "at 26° from [1−11]": 34, "at 29° from [1−1−1]": "over 50"}, "hole_density_of_states_mass_mₑ": 9.1, "effective_density_of_valence_states_at_300_K_per_cm3": 6.9e+20, "valence_top_at": "zone-boundary point k = (0, 0.5, 0)", "distance_to_the_next_valence_band_eV": 0.13}, "ground_state": {"method": "r²SCAN", "program": "dft", "energy_above_hull_meV_per_atom": 30, "magnetic_order": "none"}, "notes_on_the_results": {"notes": ["Holes, whose edge lies at the zone-boundary point k = (0, 0.5, 0): 1.98 mₑ along a, 33.8 at 26° from [1−11] and 180 at 29° from [1−1−1], with a harmonic mean of 5.55. Their density-of-states mass, with all bands and valleys, is 9.14 mₑ. At the edge's own wavevector, the next band lies 0.24 eV lower. Among the states within 0.1 eV of the edge, that vertical distance falls to about 0.13 eV.", "The remaining notes are on the crystal's structure and ground state.", "Another structure of this formula, one from the Materials Project in space group Cc, lies 26 meV per atom below the crystal."], "on_the_method": {"known_error": "We have no test on bands as narrow as its electrons' and holes', whose masses depend strongly on the functional, and whose real carriers often hop as small polarons."}}, "run_times": {"this_property": ["r²SCAN single point with band energies, 5 runs (24 atoms, 40 k-points): from 14 s (bands at 98 k-points) to 1.8 min (bands at 320 k-points) on 16 vCPUs (Intel Xeon), summing to 5.2 min.", "r²SCAN single point with band energies (24 atoms, 40 k-points, bands at 1 k-point): 31 s on 4 vCPUs (Intel Xeon).", "BoltzTraP2, band interpolation and Boltzmann transport (24 atoms, 7 bands, 628 irreducible k-points): 8 s on 4 vCPUs (Intel Xeon).", "Together these used 86 vCPU-minutes."]}}